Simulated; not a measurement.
{"property": "local vibrational modes of a defect", "host": "quartz-type GeO₂", "formula": "GeO2", "defect": "P on a site of Ge paired with a vacancy of Ge", "symbol": "P_Ge–v_Ge", "charge": "-3", "space_group_of_the_host": "P3_121", "series": ["Local modes of P on a site of Ge paired with another defect, in quartz-type GeO₂", "Local modes of P_Ge–v_Ge in quartz-type GeO₂, by charge", "Local modes of P_Ge–v_Ge(-3) across hosts"], "method": "Every value is calculated by DFT, and not measured, in the plane-wave PAW program VASP 6.6.1, and is in the meta-GGA r²SCAN unless it's under another method's name. The cell has 126 sites, on the lattice of r²SCAN in our DFT code, with one mean-value k-point, a cutoff of 500 eV and the PAW files Ge_d, O_GW_new and P_GW. Its charge has a uniform background, and its forces no correction for that. Each run began with a rough one in PBEsol, from neutral atoms, whose mismatch in charge can set off a BRMIX warning there. The form and spin that it starts from were the lowest at this charge in HSE06, in a search of many sites, shapes and spins in our DFT code, on an earlier build, in which this charge is stable for some Fermi levels. That leaves out states whose carrier spreads into the host's bands. Such a search misses a lower form in about 4% of cases. r²SCAN relaxed that start, and moved the light atom (P#1) by ±0.02 Å along three axes. The other force constants began as the perfect supercell's in r²SCAN, with guessed springs for new bonds. Those that a local mode needs were then calculated, by further moves along it, until at least 95% of it lay along calculated moves. That analysis is by our own code. To compare methods, the GGAs PBEsol and RPBE were each set to relax the defect in that cell, and to move it there along the highest of those modes, up to three (only the highest of a degenerate set), allowing for a small change in their shape. All keep that one lattice. Each method's own would change its values. There is no dispersion term, spin–orbit coupling, temperature or zero-point expansion of the lattice.", "lab_check": "For modes of heavier atoms, r²SCAN passed a check against 45 measured lines in semiconductors, with none in an oxide. It found no mode for one. Its harmonic values of the rest were 2.0% off on average and 9% at worst, and its changes between defects in one host were 8% off, with the right sign in 269 of the 270 that were over 3%. HSE06 was about 2% off, and PBEsol and RPBE 3 to 4% too low. Over both H and heavier atoms, 45 isotope shifts were 4.6% off. Most of the measured lines were read in abstracts, reviews and tables, and no mode in a gap of the host's bands was among them.", "known_error": "Most defects' modes in such crystals differ by under 3% between this cell and a smaller one. But among those for which the smaller was given up, as here, they differed by up to 15%, and no cell larger than this one was tried. Harder PAW files at 950 eV changed 115 defects' modes by 0.5% on average and 7% at most. Moving every atom changed three defects' by at most 0.2%. A mode near a band's edge can count as local in one cell and not in another, and one can be missed if it's weakly localised, above all in a gap, or if it lies mostly on a displaced neighbour. Under 1,000 cm⁻¹ HSE06's values, which come from its forces, are now and then rough. ", "definitions": "A local mode here lies outside the perfect crystal's phonon bands (over 1% above their top, or in a gap and 2.5% clear of them), and has at least 30% of its kinetic energy on the light atoms and their neighbours. The defect's other atoms may have modes of their own, which are given apart, and only where they were calculated and lie over 2% above the bands. The point group is that of the atoms within about 3 Å of the defect, to 0.05 Å. Modes that it makes degenerate are given as one, at their mean, since the cell's shape and its k-points can split them, and can lower the point group too. Wavenumbers are harmonic unless they're called anharmonic, and are for each element's commonest isotope. Whether a mode shows in infrared absorption or Raman scattering isn't calculated. A light atom's force constants and own wavenumbers are with every other atom held, along its three principal axes, and aren't lines of a spectrum. Its quartiles are those of the wavenumbers among which its kinetic energy along that axis is shared once all atoms move. Inside the host's bands these are rough, since they rest mostly on the perfect crystal's force constants, and are no sharp lines. A small v is a vacancy.", "notes": ["The perfect host's force constants were calculated with the PAW file Ge_d_GW in place of Ge_d.", "In the run with a net spin of 2 μB the energy stopped changing before the density was self-consistent, so that energy is rough.", "It may have further local modes, whose calculation didn't settle.", "A smaller cell, of 72 sites, was tried first and given up. A light atom's bond came out 1.0% off the search's.", "In a cell of 72 sites with one k-point the defect didn't fit, so the methods aren't compared there, and HSE06 wasn't run."], "structure_in_r²SCAN": {"shape": "One O lies between the sites, with 2 Ge at 1.75 to 1.90 Å. One P lies on a 4-fold site of Ge, with 4 O at 1.46 to 1.60 Å. A 4-fold site of Ge is empty, 2.85 Å from the O and 3.20 Å from the P. A 2-fold site of O is empty, 1.18 Å from the O and 4.37 Å from the P. The two empty sites are 1.74 Å apart. Those two atoms are 5.19 Å apart. Of the host's other atoms, these have drawn together: Ge–O from 3.42 to 1.96 Å and Ge–O from 3.42 to 1.98 Å.", "point_group": "C1", "atoms_Å": {"P#1": "0.000 0.000 0.000", "O#2": "-0.655 0.802 1.032", "O#3": "-0.588 -1.403 -0.371", "O#4": "0.078 0.670 -1.444", "O#5": "1.504 -0.360 0.407", "Ge#6": "-2.018 -1.775 -1.424", "O#7": "-3.161 -1.026 -0.021", "Ge#8": "-4.582 -0.398 5.252", "O#9": "-3.758 2.780 2.248", "Ge#10": "1.007 2.063 -2.013", "O#11": "-2.786 -0.624 -2.497", "O#12": "-5.637 0.319 6.752"}, "largest_force_left_eV/Å": 0.006}, "electrons_in_r²SCAN": {"net_spin_μB": 0, "least_gap_within_one_spin_at_the_k_point_eV": 3.55, "energies_of_other_net_spins_above_it_unrelaxed_eV": {"2 μB": 3.78}}, "top_of_the_host's_phonon_bands_in_r²SCAN": "985 cm⁻¹, from the force constants of a perfect cell of 126 sites. Those lack the long-range field of the longest longitudinal optical waves, which may lie higher, or in a gap. Without that field a gap among the optical bands can also close, and a mode in it then isn't listed.", "local_modes": [{"r²SCAN_wavenumber_cm⁻¹": 1290, "degeneracy": 1, "lies": "31% above the host's phonon bands", "motion": "It mainly stretches O#2–P#1.", "shares_of_its_kinetic_energy": {"O#2": 0.56, "P#1": 0.41}, "moves_for_a_longest_of_1": {"P#1": "0.24 -0.35 -0.44", "O#2": "-0.46 0.55 0.70", "O#3": "0.05 0.14 0.05", "O#4": "-0.02 -0.03 0.09", "O#5": "-0.06 0.03 0.01"}, "changes_of_bonds_with_those_moves": {"P#1–O#2": 1.61, "P#1–O#3": -0.48, "P#1–O#4": -0.36, "P#1–O#5": -0.26}, "direction_of_P#1's_move": "44° from the c axis", "isotopes_in_r²SCAN": [{"change": "¹⁸O in place of ¹⁶O at O#2", "wavenumber_cm⁻¹": 1250, "shift_cm⁻¹": -40.4}], "by_method_cm⁻¹": {"r²SCAN": 1290, "PBEsol": 1263, "RPBE": 1246}, "methods'_range_as_%_of_their_mean": 3.5}, {"r²SCAN_wavenumber_cm⁻¹": 1000, "degeneracy": 1, "lies": "1% above the host's phonon bands, but so near them that the longest longitudinal optical waves, which the cell lacks, may reach it", "motion": "It mainly stretches O#3–P#1.", "shares_of_its_kinetic_energy": {"O#3": 0.39, "O#11": 0.26, "P#1": 0.13, "O#2": 0.03, "O#7": 0.02}, "moves_for_a_longest_of_1": {"P#1": "0.28 0.30 0.02", "O#2": "-0.14 0.13 0.18", "O#3": "-0.54 -0.77 -0.33", "O#4": "0.01 0.05 -0.05", "Ge#6": "-0.01 0.05 -0.02", "O#7": "0.21 -0.08 -0.07", "O#11": "0.13 -0.52 0.60"}, "changes_of_bonds_with_those_moves": {"P#1–O#2": 0.22, "P#1–O#3": 1.35, "P#1–O#5": -0.2}, "by_method_cm⁻¹": {"r²SCAN": 1000, "PBEsol": 966, "RPBE": 944}, "methods'_range_as_%_of_their_mean": 5.7}, {"r²SCAN_wavenumber_cm⁻¹": 682, "degeneracy": 1, "lies": "in the gap between the host's phonon bands, from 613 to 855 cm⁻¹", "shares_of_its_kinetic_energy": {"P#1": 0.3, "O#4": 0.21, "O#3": 0.17, "O#5": 0.16, "Ge#10": 0.05}, "moves_for_a_longest_of_1": {"P#1": "0.41 -0.52 0.56", "O#2": "-0.07 0.09 -0.28", "O#3": "-0.51 0.50 -0.56", "O#4": "-0.78 -0.60 -0.18", "O#5": "0.17 0.56 0.65", "Ge#6": "0.08 -0.01 0.07", "O#7": "-0.10 0.06 -0.04", "Ge#10": "0.13 0.17 -0.04", "O#11": "-0.01 0.00 0.06"}, "changes_of_bonds_with_those_moves": {"P#1–O#3": -0.3, "P#1–O#4": 0.57, "P#1–O#5": -0.45}, "direction_of_P#1's_move": "50° from the c axis", "by_method_cm⁻¹": {"r²SCAN": 682, "PBEsol": 658, "RPBE": 653}, "methods'_range_as_%_of_their_mean": 4.4}, {"r²SCAN_wavenumber_cm⁻¹": 385, "degeneracy": 1, "lies": "in the gap between the host's phonon bands, from 330 to 444 cm⁻¹", "motion": "It's mostly a motion of other atoms, with under a tenth of its kinetic energy on P#1.", "shares_of_its_kinetic_energy": {"O#3": 0.23, "O#4": 0.23, "O#12": 0.09, "Ge#10": 0.07, "P#1": 0.06, "O#2": 0.03, "O#5": 0.03}, "moves_for_a_longest_of_1": {"P#1": "-0.09 -0.28 -0.22", "O#2": "0.10 0.01 -0.34", "O#3": "-0.32 -0.54 0.78", "O#4": "-0.92 0.32 -0.13", "O#5": "-0.06 -0.36 0.01", "O#7": "-0.04 0.04 0.19", "Ge#8": "-0.01 -0.05 -0.08", "Ge#10": "0.16 0.19 -0.06", "O#11": "-0.13 0.02 0.05", "O#12": "0.19 0.37 0.43"}, "changes_of_bonds_with_those_moves": {"P#1–O#4": 0.13, "P#1–O#5": 0.11}}], "light_atoms_in_r²SCAN": [{"atom": "P#1", "neighbours_Å": {"O#2": 1.462, "O#3": 1.566, "O#4": 1.594, "O#5": 1.599}, "principal_axes": [{"axis": "-0.33 0.60 0.73", "force_constant_eV/Å²": 88.0, "own_wavenumber_cm⁻¹": 879, "quartiles_cm⁻¹": [180, 630, 1290]}, {"axis": "0.90 0.44 0.04", "force_constant_eV/Å²": 49.5, "own_wavenumber_cm⁻¹": 659, "quartiles_cm⁻¹": [390, 600, 890]}, {"axis": "0.29 -0.67 0.68", "force_constant_eV/Å²": 45.3, "own_wavenumber_cm⁻¹": 631, "quartiles_cm⁻¹": [250, 680, 680]}]}], "bonds_by_method_Å": {"P#1–O#2": {"r²SCAN": 1.462, "PBEsol": 1.472, "RPBE": 1.479}}, "host_crystal": {"primitive_cell_Å": ["4.9873 0.0000 0.0000", "-2.4936 4.3191 0.0000", "0.0000 0.0000 5.6746"], "supercell_matrices": {"126 sites": [[0, 1, -2], [2, -1, 0], [-3, -2, 0]]}}, "run_times": ["r²SCAN relaxation, force constants and local modes, in VASP, in the small cell (71 atoms): 12,577 s on 16 vCPUs (Intel Xeon).", "r²SCAN relaxation, force constants and local modes, in VASP, in the main cell (125 atoms): 29,013 s on 16 vCPUs (AMD EPYC).", "PBEsol relaxation and displacements, in VASP, in the main cell (125 atoms): 3,971 s on 16 vCPUs (AMD EPYC).", "RPBE relaxation and displacements, in VASP, in the main cell (125 atoms): 4,232 s on 16 vCPUs (Intel Xeon).", "r²SCAN single point at another spin, in VASP, in the main cell (125 atoms): 452 s on 32 vCPUs (AMD EPYC)."]}